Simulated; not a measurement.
{"formula": "Zr3Zn3Ga", "space_group": "Imm2", "property": "magnetic moments under pressure", "method": {"name": "r²SCAN, from cells of slightly less and more volume with the shape and atoms relaxed, at 0 K", "program": "dft", "known_error": "In our tests of r²SCAN on three strongly magnetic metals, the net moment's fall with pressure was within 12% of the measured one in two of them, but three times too small in YFe₂, and in 29 crystals whose d ln m/d ln V was 1 or more, another meta-GGA found no magnetic order in half, and typically differed by a factor of two in the rest."}, "caution": "The crystal's structure or ground state is in some doubt; see the notes after the results.", "values": {"log_moment_slope_with_log_volume": 4.12, "hydrostatic_bulk_modulus_GPa": 113}, "structure": {"cell": {"a": 3.324, "b": 4.172, "c": 18.323}, "sites": [["Zr", "2a", 0, 0, 0], ["Zr", "2a", 0, 0, 0.3981], ["Zr", "2b", 0, 0.5, 0.1998], ["Zn", "2a", 0, 0, 0.5576], ["Zn", "2a", 0, 0, 0.84], ["Zn", "2b", 0, 0.5, 0.7674], ["Ga", "2b", 0, 0.5, 0.6331]], "relaxed_in": "r²SCAN", "starting_structure": "a calculated one from the Alexandria database"}, "ground_state": {"method": "r²SCAN", "program": "dft", "energy_above_hull_meV_per_atom": 73, "magnetic_order": "antiferromagnetic"}, "notes_on_the_results": {"notes": ["With 2% less and more volume (steps of 0.02 in ln V), and the shape and atoms relaxed, in the same magnetic order, the pressure changes by +2.35 and −2.17 GPa, which is a bulk modulus of 113 GPa. Each 1% of volume changes a by 0.41%, b by 0.28% and c by 0.30%.", "The integral of the spin density's size, which is 0.09 μB per atom, changes by −8.22% when squeezed and by +8.28% when stretched, so d ln m/d ln V is 4.12.", "The remaining notes are on the crystal's structure and ground state.", "Only some starts reach its moments, and DFT often gives such a metal moments that the real one lacks, so this one's may not be real."]}, "run_times": {"this_property": ["r²SCAN relaxation in a fixed cell, 7 runs (14 atoms, 360 k-points, spin-polarised): from 83 s (1 step) to 12 min (3 steps) on 16 vCPUs, summing to 48 min."]}}